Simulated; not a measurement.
{"title": "Ga(CH₃)₃(g) → Ga(CH₃)₂* + CH₃*, at two bonded surface atoms (bare Ga and bare Sb) on GaAs(110)", "sort": "dissociative adsorption", "process": "epitaxy on GaAs from the vapour, or its doping, pretreatment or contamination", "equation": "Ga(CH₃)₃(g) → Ga(CH₃)₂* + CH₃*", "surface": "GaAs(110): unreconstructed, and the face of cleavage rather than the usual one of growth. It is clean. The site is two bonded surface atoms (Ga and Sb), which are bare. In the equation, * marks a group on the surface.", "molecules": ["trimethylgallium"], "series": [{"series": "dissociative adsorption, as the site's atoms change (reaction: Ga(CH₃)₃(g) → Ga(CH₃)₂* + CH₃*; crystal: GaAs; face: (110); cover of the other sites: none; site: two bonded surface atoms)", "what_changes": "the site's atoms", "here": "at two bonded surface atoms (bare Ga and bare Sb)"}, {"series": "dissociative adsorption, as the reaction changes (crystal: GaAs; face: (110); cover of the other sites: none; at two bonded surface atoms (bare Ga and bare Sb))", "what_changes": "the reaction", "here": "Ga(CH₃)₃(g) → Ga(CH₃)₂* + CH₃*"}], "method": {"slab": "The slab has 5 atomic layers, and was built at the bulk's r²SCAN+rVV10 lattice constants. Its lowest layer is held, as is the underside's ending of H. The top's reconstruction and cover were chosen, and weren't tested against others. For this record DFT relaxed all but the 24 held atoms of the slab's 72 (Ga₃₀SbAs₂₉H₁₂), in a periodic cell of 11.98 by 11.30 Å at 90° (1.35 nm²) that is 27.5 Å high.", "dft": "Plane-wave PAW DFT in our DFT code, with a cutoff of 510 eV (around which the plane waves fade out), a 2×2 mesh of k-points shifted from Γ by 0.5 and 0.5 of a step, Gaussian smearing of 0.02 eV and a dipole correction. Each gas is one molecule in a box, at the same cutoff. Structures were converged on r²SCAN+rVV10's own forces, to 0.03 eV/Å unless a doubt says otherwise, by our optimiser, in which a learned potential only chooses the next point. Each energy is then a single point with a search for lower electronic states, magnetic ones included. The values in HSE06-D3(BJ), rev-vdW-DF2, RPBE and ωB97M-V are such single points on r²SCAN+rVV10's structures, and not those methods' own minima or saddles. RPBE has no dispersion term, so can put a state that dispersion binds, as it does a large adsorbed molecule, far too high.", "search": "Paths were searched with the potential PET-MAD (PET-MAD-S 1.6, learned from r²SCAN without spin), with D3(BJ) added. From 2 choices of reacting atoms it relaxed 97 poses with the bonds half made, tried to climb from 16 of them to saddles, and drove the bonds from 10 other starts, and found 10 paths, repeats included. The choices were of these sorts: Ga(CH₃)₂ goes to the Ga atom and CH₃ to the Sb atom; Ga(CH₃)₂ goes to the Sb atom and CH₃ to the Ga atom. One of the lowest paths was then tried in DFT. Each saddle has a negative curvature in DFT, and was followed down on both sides. A lower path, or another reaction altogether, may exist. Any barrier between the gas and the path's start wasn't searched for in DFT.", "zero_point_terms": "They are harmonic, from the vibrations of 19 atoms at and around the reacting bonds, with all the others held. Each is for r²SCAN+rVV10's own states, and needn't suit a method whose value is between others.", "warnings": "The optimiser's points go through the program's interface for dynamics, which can warn of a trajectory's energy whenever the search jumps to an unrelated structure. A real change of electronic state at a given structure shows against its single point, and is then listed as a doubt."}, "known_errors": ["This sort of step missed our check against measurements. Against 3 measured activation energies of hydrides' and HCl's sticking on Si(001) and Ge(001), with zero-point terms added and the lowest of our mechanisms for each, r²SCAN+rVV10 was off by 0.33 eV on average (98% of their mean size), and too low in each. On the same structures the error was 0.26 eV (77%) in HSE06-D3(BJ), 0.21 eV (62%) in rev-vdW-DF2, 0.19 eV (57%) in RPBE. An apparent activation energy of sticking is only a rough measure of the saddle's energy from the gas.", "In 94 random steps of this kind, a second search with two to four times the tries found a path more than 0.1 eV lower, or one with no barrier, in 6, where barriers averaged 1.0 eV. Six slower ones hadn't ended, and neither search can find a mechanism that wasn't among its routes.", "On our structures, mostly of non-metals, VASP's single points repeated 133 of r²SCAN+rVV10's barriers to 0.008 eV on average (1% of their mean size), and 159 reaction energies to 0.012 eV (1%). A finer k-mesh moved such values by under 0.01 eV on average (under 1%), and by 0.17 eV at most.", "Energies are electronic ones, extrapolated to no smearing, with no zero-point, thermal or entropy terms and no spin–orbit coupling. They hold for this slab and coverage, and the slab's size wasn't varied for this case."], "reacting_bonds": {"site_and_mechanism": "Ga(CH₃)₂ goes to the Sb atom and CH₃ to the Ga atom", "bonds_to_form": ["Ga73–Sb2", "C74–Ga5"], "bonds_to_break": ["Ga73–C74"]}, "outcome": "One saddle was found on the path.", "values": [{"quantity": "barrier", "definition": "The energy of the saddle less that of the adsorbed complex. The path itself starts 0.19 eV above the latter, and no barrier between those two was calculated.", "eV": {"r²SCAN+rVV10": 0.22, "HSE06-D3(BJ)": 0.24, "rev-vdW-DF2": 0.25, "RPBE": 0.21, "ωB97M-V": 0.23}, "agreement": "The slab's 4 methods with dispersion span 0.03 eV, or 14% of r²SCAN+rVV10's value.", "zero_point_term_to_add_eV": {"r²SCAN+rVV10": 0.01}}, {"quantity": "saddle's energy from the gas", "definition": "The energy of the saddle less that of the reactants apart. It's negative where the saddle lies below the gas's level.", "eV": {"r²SCAN+rVV10": -0.65, "HSE06-D3(BJ)": -0.79, "rev-vdW-DF2": -0.4, "RPBE": 0.5, "ωB97M-V": -0.63}, "agreement": "The slab's 4 methods with dispersion agree on the sign, and span 0.39 eV, or 60% of r²SCAN+rVV10's value. RPBE, without dispersion, has the opposite sign to r²SCAN+rVV10.", "zero_point_term_to_add_eV": {"r²SCAN+rVV10": 0.06}}, {"quantity": "reverse barrier", "definition": "The energy of the saddle less that of the path's end.", "eV": {"r²SCAN+rVV10": 0.55, "HSE06-D3(BJ)": 0.65, "rev-vdW-DF2": 0.55, "RPBE": 0.42, "ωB97M-V": 0.65}, "agreement": "The slab's 4 methods with dispersion span 0.10 eV, or 18% of r²SCAN+rVV10's value.", "zero_point_term_to_add_eV": {"r²SCAN+rVV10": 0.0}}, {"quantity": "largest rise", "definition": "Each method's own largest rise from one state to a later one, between the reactants and the products, among the states that it calculated. In r²SCAN+rVV10 it's from the adsorbed complex to the saddle.", "eV": {"r²SCAN+rVV10": 0.22, "HSE06-D3(BJ)": 0.24, "rev-vdW-DF2": 0.25, "RPBE": 0.5, "ωB97M-V": 0.23}, "agreement": "The slab's 4 methods with dispersion span 0.03 eV, or 14% of r²SCAN+rVV10's value.", "zero_point_term_to_add_eV": {"r²SCAN+rVV10": 0.01}}, {"quantity": "adsorption energy", "definition": "The energy of the adsorbed complex less that of the reactants apart. It's negative where the gas binds, before it reacts. Only places near the reacting sites were searched.", "eV": {"r²SCAN+rVV10": -0.87, "HSE06-D3(BJ)": -1.03, "rev-vdW-DF2": -0.64, "RPBE": 0.29, "ωB97M-V": -0.86}, "agreement": "The slab's 4 methods with dispersion agree on the sign, and span 0.39 eV, or 45% of r²SCAN+rVV10's value. RPBE, without dispersion, has the opposite sign to r²SCAN+rVV10.", "zero_point_term_to_add_eV": {"r²SCAN+rVV10": 0.05}}, {"quantity": "reaction energy", "definition": "The energy of the path's end less that of the reactants apart. It's negative where the step releases energy. The product is the minimum in which this path ends, and may not be the lowest.", "eV": {"r²SCAN+rVV10": -1.2, "HSE06-D3(BJ)": -1.44, "rev-vdW-DF2": -0.95, "RPBE": 0.07, "ωB97M-V": -1.28}, "agreement": "The slab's 4 methods with dispersion agree on the sign, and span 0.49 eV, or 41% of r²SCAN+rVV10's value. RPBE, without dispersion, has the opposite sign to r²SCAN+rVV10.", "zero_point_term_to_add_eV": {"r²SCAN+rVV10": 0.06}}], "rate_constants": {"about": "log₁₀ of rates in s⁻¹ over one saddle at one site, by harmonic transition-state theory. Each takes its method's energies, and r²SCAN+rVV10's quantum vibrations of the atoms that the zero-point terms cover, with those under 50 cm⁻¹ raised to that. The spread is that of the methods with dispersion. It isn't the whole error, since tunnelling, other paths, anharmonic motion and the other atoms' entropy are left out. None is given where a barrier is too low for the theory, or from a molecule that the method binds by under 3kT. They haven't been checked against measurements, and aren't rates of growth or etching.", "tables": [{"of": "From the gas over the saddle. It's for a free site and an ideal gas at 1 Torr, and holds while adsorbed molecules mostly desorb again. None is given where they would mostly fill the site.", "rates": [{"celsius": 400, "log10_per_second": {"r²SCAN+rVV10": 3.7, "HSE06-D3(BJ)": null, "rev-vdW-DF2": 1.8, "RPBE": -4.9, "ωB97M-V": 3.5}}, {"celsius": 550, "log10_per_second": {"r²SCAN+rVV10": 3.0, "HSE06-D3(BJ)": 3.8, "rev-vdW-DF2": 1.4, "RPBE": -4.0, "ωB97M-V": 2.9}, "spread_in_decades": 2.4}, {"celsius": 700, "log10_per_second": {"r²SCAN+rVV10": 2.5, "HSE06-D3(BJ)": 3.2, "rev-vdW-DF2": 1.2, "RPBE": -3.4, "ωB97M-V": 2.4}, "spread_in_decades": 2.0}]}, {"of": "From the adsorbed complex over the saddle. The molecule can desorb instead, so this doesn't rank gases by how readily they react.", "rates": [{"celsius": 400, "log10_per_second": {"r²SCAN+rVV10": 10.9, "HSE06-D3(BJ)": 10.7, "rev-vdW-DF2": 10.6, "RPBE": null, "ωB97M-V": 10.7}, "spread_in_decades": 0.3}, {"celsius": 550, "log10_per_second": {"r²SCAN+rVV10": 11.2, "HSE06-D3(BJ)": 11.0, "rev-vdW-DF2": 11.0, "RPBE": null, "ωB97M-V": 11.1}, "spread_in_decades": 0.2}, {"celsius": 700, "log10_per_second": {"r²SCAN+rVV10": 11.4, "HSE06-D3(BJ)": 11.3, "rev-vdW-DF2": 11.2, "RPBE": null, "ωB97M-V": 11.3}, "spread_in_decades": 0.2}]}, {"of": "Backwards from the path's end over the saddle.", "rates": [{"celsius": 400, "log10_per_second": {"r²SCAN+rVV10": 8.2, "HSE06-D3(BJ)": 7.4, "rev-vdW-DF2": 8.2, "RPBE": 9.1, "ωB97M-V": 7.4}, "spread_in_decades": 0.8}, {"celsius": 550, "log10_per_second": {"r²SCAN+rVV10": 8.9, "HSE06-D3(BJ)": 8.3, "rev-vdW-DF2": 8.9, "RPBE": 9.7, "ωB97M-V": 8.3}, "spread_in_decades": 0.6}, {"celsius": 700, "log10_per_second": {"r²SCAN+rVV10": 9.5, "HSE06-D3(BJ)": 8.9, "rev-vdW-DF2": 9.5, "RPBE": 10.1, "ωB97M-V": 8.9}, "spread_in_decades": 0.6}]}]}, "states": {"about": "All of these are r²SCAN+rVV10's, unless a key names another method. An atom's number is its place in the cell, and a bonded neighbour is any atom within about 1.3 times the sum of the covalent radii, which at a saddle can be a mere contact. Energies count from the surface before the step, with any arriving gas far away. An imaginary wavenumber is from DFT's curvature along a direction that the optimiser's model gave, so its size is a lower limit. A slab's gap and edges are those of the whole thin slab at its k-points, surface states and underside included, so they aren't the material's own. Those points omit Γ, so they can overstate even the slab's gap, and serve only to compare states. Where a molecule has no bound empty level, its LUMO is a state of its box. The dipole is the whole cell's, and is positive where its positive end is on top.", "in_order": [{"state": "the surface before the step", "is": "a minimum", "bonded_neighbours_Å": {"Sb2": "Ga5 2.59, Ga4 2.59, Ga14 2.68", "Ga5": "As3 2.40, As17 2.41, Sb2 2.59"}, "bader_charges_e": {"Sb2": -0.28, "Ga5": 0.56}, "gap_eV": {"r²SCAN+rVV10": 1.73, "HSE06-D3(BJ)": 2.11}, "band_edges_from_the_vacuum_eV": {"r²SCAN+rVV10": {"highest_filled": -5.46, "lowest_empty": -3.73}, "HSE06-D3(BJ)": {"highest_filled": -5.64, "lowest_empty": -3.52}}, "dipole_e_Å": -0.11}, {"state": "the arriving gas", "is": "a molecule of GaC₃H₉", "lengths_Å": {"Ga73–C74": 1.96}, "bonded_neighbours_Å": {"Ga73": "C78 1.96, C74 1.96, C82 1.96", "C74": "H76 1.09, H77 1.09, H75 1.09, Ga73 1.96"}, "bader_charges_e": {"Ga73": 1.31, "C74": -0.41}, "homo_lumo_gap_eV": {"r²SCAN+rVV10": 5.45, "HSE06-D3(BJ)": 6.18}}, {"state": "the adsorbed complex", "is": "a minimum off the path, the lowest that was found with the gas whole, which may lie at another site", "energy_eV": -0.87, "lengths_Å": {"Ga73–C74": 2.0, "Ga73–Sb2": 2.89, "H76–Ga11": 2.16}, "bonded_neighbours_Å": {"Sb2": "Ga5 2.59, Ga4 2.59, Ga14 2.69, Ga73 2.89", "Ga11": "As9 2.42, As8 2.43, As23 2.44", "Ga73": "C78 1.96, C82 2.00, C74 2.00, Sb2 2.89", "C74": "H77 1.09, H75 1.09, H76 1.10, Ga73 2.00", "H76": "C74 1.10"}, "bader_charges_e": {"Sb2": -0.4, "Ga11": 0.73, "Ga73": 1.25, "C74": -0.4, "H76": -0.08, "sum over the atoms from the gas": -0.11}, "gap_eV": {"r²SCAN+rVV10": 1.8, "HSE06-D3(BJ)": 2.19}, "dipole_e_Å": -0.05}, {"state": "the path's start", "is": "a minimum", "energy_eV": -0.67, "lengths_Å": {"Ga73–Sb2": 2.79, "C74–Ga5": 2.16, "Ga73–C74": 2.23}, "other_bonds_since_the_reactants": "Ga5–Ga73 formed"}, {"state": "the saddle", "is": "a saddle", "energy_eV": -0.65, "lengths_Å": {"Ga73–Sb2": 2.66, "C74–Ga5": 2.04, "Ga73–C74": 2.58}, "angles_deg": {"C74–Ga73–Sb2": 99, "Ga73–C74–Ga5": 78}, "imaginary_wavenumber_per_cm": 29, "bonded_neighbours_Å": {"Sb2": "Ga4 2.59, Ga14 2.64, Ga73 2.66, Ga5 2.71", "Ga5": "C74 2.04, As3 2.45, As17 2.46, Sb2 2.71", "Ga73": "C82 1.94, C78 1.95, Sb2 2.66", "C74": "H77 1.09, H76 1.10, H75 1.10, Ga5 2.04"}, "bader_charges_e": {"Sb2": -0.54, "Ga5": 0.77, "Ga73": 1.17, "C74": -0.48, "sum over the atoms from the gas": 0.01}, "gap_eV": {"r²SCAN+rVV10": 1.73, "HSE06-D3(BJ)": 2.12}, "dipole_e_Å": 0.29}, {"state": "the path's end", "is": "a minimum", "energy_eV": -1.2, "lengths_Å": {"Ga73–Sb2": 2.62, "C74–Ga5": 1.97, "Ga73–C74": 5.28}, "bonded_neighbours_Å": {"Sb2": "Ga4 2.59, Ga73 2.62, Ga14 2.65, Ga5 2.70", "Ga5": "C74 1.97, As3 2.43, As17 2.48, Sb2 2.70", "Ga73": "C78 1.95, C82 1.96, Sb2 2.62", "C74": "H76 1.09, H77 1.09, H75 1.09, Ga5 1.97"}, "bader_charges_e": {"Sb2": -0.47, "Ga5": 0.88, "Ga73": 1.05, "C74": -0.39, "sum over the atoms from the gas": -0.12}, "gap_eV": {"r²SCAN+rVV10": 1.79, "HSE06-D3(BJ)": 2.18}, "dipole_e_Å": 0.23}]}, "structures": {"about": "Positions in Å of the reacting groups and the atoms that hold them, with the vacuum along +z. The slab is periodic in its plane, so two bonded atoms may be printed a cell apart. The minima and saddles are r²SCAN+rVV10's.", "the path's start": "Sb2 3.92 0.99 15.63; As3 7.99 1.09 15.49; Ga4 1.87 2.38 14.87; Ga5 6.09 2.60 15.25; Ga14 4.04 -0.12 13.23; As17 5.98 4.12 13.33; Ga73 4.89 2.58 17.70; C74 6.37 4.02 16.86; H75 6.70 3.91 17.90; H76 7.32 4.23 16.36; H77 5.75 4.91 16.76; C78 3.37 3.76 18.04; H79 3.11 4.32 17.14; H80 2.51 3.17 18.36; H81 3.62 4.48 18.82; C82 5.86 1.34 18.86; H83 6.29 1.89 19.70; H84 5.17 0.59 19.25; H85 6.66 0.84 18.31", "the saddle": "Sb2 3.95 1.11 15.51; As3 7.97 1.11 15.49; Ga4 1.83 2.44 14.85; Ga5 6.13 2.71 15.33; Ga14 4.04 -0.18 13.21; As17 5.99 4.13 13.33; Ga73 4.66 2.20 17.83; C74 6.35 3.94 16.95; H75 6.56 3.54 17.95; H76 7.30 4.40 16.66; H77 5.61 4.74 17.02; C78 3.31 3.55 18.22; H79 3.16 4.20 17.35; H80 2.36 3.05 18.45; H81 3.60 4.16 19.07; C82 5.83 1.06 18.90; H83 6.22 1.62 19.75; H84 5.26 0.21 19.26; H85 6.66 0.70 18.29", "the path's end": "Sb2 4.07 1.32 15.46; As3 8.02 1.11 15.50; Ga4 1.79 2.40 14.86; Ga5 6.30 2.83 15.44; Ga14 4.00 -0.10 13.22; As17 6.01 4.12 13.34; Ga73 3.89 -0.82 16.96; C74 6.25 3.90 17.10; H75 6.10 3.22 17.94; H76 7.20 4.43 17.23; H77 5.44 4.63 17.08; C78 2.13 -1.46 17.52; H79 1.78 -0.80 18.32; H80 1.38 -1.39 16.73; H81 2.18 -2.48 17.91; C82 5.62 -1.50 17.58; H83 5.92 -0.89 18.44; H84 5.56 -2.54 17.90; H85 6.41 -1.37 16.84"}, "run_times": ["relaxations with the learned potential PET-MAD and D3(BJ) (72 atoms): 19 s on 8 vCPUs (AMD EPYC).", "search for the step's paths with the learned potential PET-MAD and D3(BJ) (85 atoms): 918 s on 16 vCPUs (Intel Xeon).", "r²SCAN+rVV10 relaxation in our DFT code, with the learned potential PET-MAD choosing the steps, 4 runs (72 to 85 atoms): 65 to 316 s each on 16 vCPUs (AMD EPYC).", "r²SCAN+rVV10 single point in our DFT code, with a search for lower electronic states, 7 runs (72 to 85 atoms): 144 to 413 s each on 16 vCPUs (AMD EPYC, AMD EPYC 9755, Intel Xeon).", "r²SCAN+rVV10 relaxation of a molecule in our DFT code, with the learned potential PET-MAD choosing the steps (13 atoms): 19 s on 8 vCPUs (AMD EPYC).", "r²SCAN+rVV10 single point of a molecule in our DFT code, with a search for lower electronic states (13 atoms): 30 s on 8 vCPUs (AMD EPYC).", "r²SCAN+rVV10 search for saddles and their ends in our DFT code, with the learned potential PET-MAD choosing the steps (85 atoms): 648 s on 16 vCPUs (AMD EPYC).", "rev-vdW-DF2 single point of a molecule in our DFT code, with a search for lower electronic states (13 atoms): 15 s on 8 vCPUs (AMD EPYC).", "RPBE single point of a molecule in our DFT code, with a search for lower electronic states (13 atoms): 14 s on 8 vCPUs (AMD EPYC).", "HSE06-D3(BJ) single point of a molecule in our DFT code, with a search for lower electronic states (13 atoms): 25 s on 8 vCPUs (AMD EPYC).", "ωB97M-V single point of a molecule in our DFT code, with a search for lower electronic states (13 atoms): 55 s on 8 vCPUs (AMD EPYC).", "rev-vdW-DF2 single point in our DFT code, with a search for lower electronic states (72 atoms): 163 s on 16 vCPUs (AMD EPYC 9755).", "RPBE single point in our DFT code, with a search for lower electronic states (72 atoms): 167 s on 16 vCPUs (Intel Xeon).", "HSE06-D3(BJ) single point in our DFT code, with a search for lower electronic states (72 atoms): 22 s on one H100.", "ωB97M-V single point in our DFT code, with a search for lower electronic states (72 atoms): 65 s on one H100.", "rev-vdW-DF2 single points on 3 structures in our DFT code, with a search for lower electronic states (85 atoms): 296 s on 16 vCPUs (AMD EPYC).", "RPBE single points on 3 structures in our DFT code, with a search for lower electronic states (85 atoms): 405 s on 16 vCPUs (AMD EPYC).", "HSE06-D3(BJ) single points on 3 structures in our DFT code, with a search for lower electronic states (85 atoms): 108 s on one H100.", "ωB97M-V single points on 3 structures in our DFT code, with a search for lower electronic states (85 atoms): 198 s on one H100.", "r²SCAN+rVV10 force constants by finite differences in our DFT code, 4 runs (72 to 85 atoms): 570 to 3,686 s each on 16 vCPUs (AMD EPYC, AMD EPYC 9755, Intel Xeon).", "r²SCAN+rVV10 force constants by finite differences in our DFT code (13 atoms): 217 s on 8 vCPUs (AMD EPYC)."]}